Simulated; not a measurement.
{"formula": "Hf6Fe5Ni", "space_group": "Immm", "property": "electric field gradients and quadrupole couplings", "method": {"name": "r²SCAN", "program": "our DFT code", "known_error": "In our tests on 74 crystals, none a known magnet or with a U, 83 quadrupole couplings lay typically 10% from the measured ones, but small ones can be far off, and in four salts with nearly degenerate d orbitals Fe's Mössbauer splittings were mostly 1.6 to 3 times too large."}, "notes": ["The gradients are for atoms at rest. Vzz is the tensor's principal value of largest size. A coupling is the size of eQVzz/h, for the isotope's tabulated quadrupole moment Q (Stone, IAEA, INDC(NDS)-0833, 2021). A site's number counts its element's sites in the structure's order.", "Spin–orbit coupling is left out, which can move the gradients at and beside Hf. In our tests it moved some heavy elements' by next to nothing, and Bi's in Bi₂Se₃ by over half.", "The gradient at Ni is less sure than the known error says. In our repeats of gradients over 0.3 × 10²¹ V/m² that passed our other checks, our DFT code's and VASP's sizes differed by over a quarter at 17 of 48 sites of Ni and 12 of 44 of Ir, against 4% of all others.", "The gradients are those of the magnetic state, whose order, uneven filling of the orbitals or slight distortion can give a site a gradient or an asymmetry that the structure's symmetry forbids. Where it makes a site's atoms differ, the largest is given. An NQR line leaves out the hyperfine field of that order, which would split it.", "The remaining notes are on the crystal's structure and ground state.", "r²SCAN puts the magnetic metals Cr, Fe and Co too low in energy beside many of their compounds, so one that has been made can seem unstable, most of all where that element is among its competing phases.", "r²SCAN can give a metal moments that are too large, or that the real one lacks, and can choose the wrong order."], "caution": "Some of these results are doubtful; see the notes after them.", "values": {"sites": {"Hf1": {"Vzz_1e21_V_per_m2": -4.18, "asymmetry": 0.21, "Vzz_axis": "along c", "isotope": "177Hf", "quadrupole_coupling_size_MHz": 341, "highest_NQR_line_MHz": 72.8}, "Hf2": {"Vzz_1e21_V_per_m2": 4.59, "asymmetry": 0.39, "Vzz_axis": "at 22° to its shortest bond (to Fe)", "isotope": "177Hf", "quadrupole_coupling_size_MHz": 374, "highest_NQR_line_MHz": 78.9}, "Fe1": {"Vzz_1e21_V_per_m2": 1.38, "asymmetry": 0.0}, "Fe2": {"Vzz_1e21_V_per_m2": 0.15, "asymmetry": 0.16}, "Fe3": {"Vzz_1e21_V_per_m2": -0.79, "asymmetry": 0.12}, "Ni": {"Vzz_1e21_V_per_m2": -4.65, "asymmetry": 0.05, "isotope": "61Ni", "quadrupole_coupling_size_MHz": 18.2, "highest_NQR_line_MHz": 9.12}}}, "structure": {"cell": {"a": 4.465, "b": 6.249, "c": 13.393}, "sites": [["Hf", "4g", 0, 0.2459, 0], ["Hf", "8l", 0, 0.252, 0.3319], ["Fe", "2b", 0, 0.5, 0.5], ["Fe", "4i", 0, 0, 0.1657], ["Fe", "4j", 0.5, 0, 0.3333], ["Ni", "2c", 0.5, 0.5, 0]], "relaxed_in": "r²SCAN", "starting_structure": "a calculated one from the Alexandria database"}, "ground_state": {"method": "r²SCAN", "program": "our DFT code", "energy_above_hull_meV_per_atom": 67, "magnetic_order": "antiferromagnetic"}, "notes_on_the_results": {"notes": ["At Fe1, Fe2, Fe3 and Ni, a coarser mesh of k-points may change the gradient by up to a quarter, or by 0.04 × 10²¹ V/m² where it is small."]}, "run_times": {"this_property": ["Our DFT code, r²SCAN single point with electric field gradients, 2 runs (24 atoms, spin-polarised): 3.7 min (252 k-points) and 5.1 min (480 k-points) on 16 vCPUs (Intel Xeon)."]}}